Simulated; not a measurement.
{"material": "amorphous B₆₃Si₂₀Ba₁₇ oxide", "nominal_atomic_percent": {"B": 25.05, "Ba": 6.76, "O": 60.24, "Si": 7.95}, "how_its_cells_were_made": "The learned potential PET-MAD-S 1.6 cooled 6 melts of about 101 atoms (starting temperature 3000 to 4200 K) at 82 to 120 K/ps, with its pressure corrected to DFT's, to 45% of their starting temperature, and then to 300 K in a few ps. VASP, in r²SCAN+rVV10 without spin, then relaxed each glass's atoms and volume at 0 K. Springs kept the hot anions from pairing. So fast a quench leaves more disorder than a real glass has, and the composition may really crystallise or unmix.", "cell": "Number 3 of 6. One cell's values scatter about the glass's.", "atoms_in_the_cell": {"B": 26, "Ba": 7, "O": 62, "Si": 8}, "structure": {"method": "A learned potential's quench, last relaxed in r²SCAN+rVV10 by our DFT code.", "cubic_cell_side_angstrom": 10.993, "positions_angstrom": {"B": [[5.69, 6.05, 8.31], [9.11, 0.52, 5.52], [1.91, 5.15, 3.75], [4.73, 9.88, 5.47], [8.93, 8.79, 3.88], [4.0, 1.01, 7.32], [4.78, 5.81, 10.56], [3.95, 10.08, 1.66], [0.21, 1.47, 4.75], [8.42, 6.67, 4.98], [0.63, 1.0, 9.57], [6.76, 0.32, 6.18], [2.39, 2.17, 0.15], [10.74, 1.27, 7.07], [9.53, 8.2, 0.11], [10.97, 8.38, 5.51], [0.56, 8.59, 7.81], [5.69, 2.67, 6.62], [0.05, 3.63, 3.59], [10.72, 4.72, 9.53], [4.53, 7.57, 6.49], [4.45, 3.58, 0.65], [1.25, 6.55, 8.78], [6.83, 3.63, 10.67], [7.51, 1.53, 9.61], [2.48, 8.62, 9.19]], "Ba": [[5.2, 4.89, 3.83], [7.21, 0.73, 2.67], [0.16, 10.43, 2.28], [2.07, 3.47, 7.84], [8.28, 8.14, 7.94], [8.45, 4.1, 6.88], [1.84, 6.88, 1.11]], "O": [[2.87, 5.82, 3.17], [5.71, 3.08, 0.16], [3.28, 1.63, 4.03], [4.9, 7.0, 7.66], [2.29, 7.31, 9.48], [10.51, 4.02, 8.43], [0.41, 1.22, 8.25], [3.41, 9.28, 9.91], [0.83, 4.64, 3.04], [7.64, 2.87, 9.83], [0.62, 2.43, 3.76], [9.57, 0.6, 6.82], [2.77, 9.55, 1.83], [1.89, 5.0, 5.17], [6.28, 0.92, 9.58], [4.88, 7.17, 10.81], [4.27, 3.07, 2.07], [5.02, 5.32, 9.31], [2.21, 1.61, 1.4], [6.89, 10.49, 7.39], [8.03, 7.86, 4.41], [0.02, 0.04, 10.3], [8.62, 0.76, 9.39], [8.92, 5.44, 1.97], [5.94, 9.27, 9.47], [10.83, 9.04, 6.72], [4.38, 5.05, 0.63], [7.83, 5.53, 4.38], [5.75, 3.89, 6.14], [3.35, 3.05, 10.81], [7.86, 0.06, 5.28], [9.18, 6.55, 6.06], [4.58, 2.25, 7.38], [1.57, 1.85, 10.08], [1.02, 7.5, 5.35], [0.12, 7.46, 8.44], [2.85, 0.96, 6.56], [9.08, 0.57, 0.98], [5.03, 9.5, 0.96], [8.72, 7.08, 10.83], [4.39, 10.94, 8.05], [9.75, 3.88, 3.95], [10.63, 8.21, 0.84], [1.82, 6.05, 7.5], [3.56, 7.0, 5.71], [9.05, 9.33, 10.38], [3.46, 10.01, 4.94], [7.31, 3.44, 2.93], [6.75, 1.76, 6.49], [1.71, 9.24, 8.22], [1.13, 0.29, 4.69], [9.92, 4.71, 10.67], [5.16, 8.72, 6.07], [5.52, 10.99, 5.44], [0.89, 5.5, 9.68], [7.27, 4.89, 0.02], [0.28, 2.07, 6.1], [9.86, 0.95, 4.47], [8.67, 9.61, 2.9], [10.26, 8.76, 4.42], [6.98, 5.93, 8.06], [4.4, 0.37, 2.1]], "Si": [[5.89, 10.67, 8.63], [8.72, 5.53, 0.37], [3.52, 1.69, 2.42], [2.06, 6.43, 5.96], [9.37, 10.93, 10.57], [4.83, 8.75, 10.55], [8.43, 4.51, 3.22], [2.69, 0.46, 5.02]]}}, "density": {"method": "The volume that VASP's r²SCAN+rVV10 gave after the learned potential's quench.", "known_error": "It was 4% from the measured density (root mean square) in 45 oxide glasses and dense films.", "g_per_cm3": 3.07}, "thermal_conductivity": {"method": "Calculated by the harmonic theory of Allen and Feldman, in r²SCAN+rVV10 without spin, by our plane-wave PAW DFT code. That relaxed the cell's atoms again at its volume, to 0.003 eV/Å, and found its force constants by perturbation theory, at 500 eV and Γ. They were interpolated to 4×4×4 wavevectors, with the long-ranged forces of the Born charges. A mode's diffusivity sums its couplings to the others by the heat flux, and we gave that sum's delta function a Gaussian's standard deviation of 1.7 meV, which is four spacings of the lower half of the modes. The modes have Bose–Einstein statistics, and the structure is frozen at every temperature. Anharmonicity, the long free paths of sound waves, any electrons' heat and a film's interfaces are left out.", "known_error": "It usually reads low, and it failed its check on films. For about 55 bulk oxide glasses at room temperature, it gave a median 0.8 of the measured value, and 0.65 to 1.1 for eight in ten. About a quarter of those were measured as diffusivities, which we multiplied by our own heat capacities. For 19 oxide and nitride films the median was 0.8 too, but that range was 0.5 to 1.6, and it predicted the changes between one laboratory's films no better than assuming none. In–Zn and In–Ga–Zn oxides read 0.45 to 0.75, and no oxide of Hf or Zr could be checked. Other temperatures are nearly unchecked, and the cold values can be much lower still, as Si₃N₄'s was at 100 K.", "cautions": ["Some of these results are doubtful; see the notes after them."], "at_300_k_w_per_m_k": 0.589, "along_x_y_and_z_at_300_k_w_per_m_k": [0.623, 0.62, 0.524], "by_temperature_w_per_m_k": {"100 K": 0.328, "150 K": 0.419, "200 K": 0.488, "250 K": 0.543, "300 K": 0.589, "400 K": 0.659, "500 K": 0.709, "600 K": 0.745}, "notes_on_the_results": {"cautions": ["In this cell, some interpolated modes away from Γ are imaginary, and are left out."]}}, "dielectric_response": {"method": "Perturbation theory in r²SCAN+rVV10 by our DFT code, on a shifted 2×2×2 mesh, with the ions' part from the harmonic modes at Γ. One soft mode can dominate that part in a cell.", "known_error": "These weren't themselves checked against measurements. In 356 oxide cells both constants were a median 2% above those of a method in VASP, whose static constant erred by about 25% against measured oxides. That one was 1.6 to 1.8 times too high for five of nine films with much La or Zr, and only 0.4 to 0.6 of the four highest measured constants, those of Nb₂O₅, SrTa₂O₆, LaLuO₃ and a bismuth borate.", "electronic_dielectric_constant": 2.5, "static_dielectric_constant": 6.48, "mean_born_charges_e": {"B": 2.24, "Ba": 2.63, "O": -1.65, "Si": 3.23}}, "run_times": ["r²SCAN+rVV10 relaxation, perturbation theory with a field and Allen–Feldman sums in our DFT code (103 atoms): 422 s on 16 vCPUs (AMD EPYC)."]}